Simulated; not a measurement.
{"formula": "Mg5MnO6", "space_group": "C2/m", "property": "altermagnetism and spin splitting", "method": {"name": "r²SCAN+U (U = 1.7 eV on Mn)", "program": "dft", "known_error": "Its classing of a given order agreed with a second analysis for all 137 antiferromagnets in our tests, so it is as sure as the calculated order and structure."}, "notes": ["The remaining notes are on the crystal's structure and ground state.", "In our tests on oxides of divalent Mn or Ni, the gap in r²SCAN with a U was mostly too narrow, by up to 1.8 eV.", "r²SCAN+U can choose the wrong magnetic order, or give one to a crystal that really has none."], "values": {"is_altermagnet": false, "largest_spin_moment_within_a_sphere_μB": 4.22}, "structure": {"cell": {"a": 5.209, "b": 9.019, "c": 5.207, "beta": 109.53}, "sites": [["Mg", "2a", 0, 0, 0], ["Mg", "4g", 0, 0.3334, 0], ["Mg", "4h", 0, 0.167, 0.5], ["Mn", "2d", 0, 0.5, 0.5], ["O", "4i", 0.2433, 0, 0.7576], ["O", "8j", 0.244, 0.1712, 0.2464]], "relaxed_in": "r²SCAN+U (U = 1.7 eV on Mn)", "starting_structure": "a calculated one from the Alexandria database"}, "ground_state": {"method": "r²SCAN+U", "program": "dft", "energy_above_hull_meV_per_atom": 16, "magnetic_order": "antiferromagnetic"}, "notes_on_the_results": {"notes": ["In the calculated order, spins are opposed in 1/4 of the Mn–Mn pairs at 5.21 Å and in all at 6.01 Å. The real crystal's pattern can be another.", "It isn't an altermagnet, since a translation takes one spin's atoms to the other's, which makes the two spins' bands the same at every k-point. None of the orders that were searched is one."]}}